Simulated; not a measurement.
{"material": "amorphous SiO₂/largely crystalline HfO₂ with an oxide layer of 75% W and 25% Nb", "family": "dipole layers between amorphous silica and largely crystalline hafnia", "design": {"dopant": "W", "codopant": "Nb", "share": 25}, "added_cations_1e14_per_cm2": {"Nb": 1.81, "W": 5.44}, "method": "Learned potentials made this structure. NEP89 quenched the two films, and PET-MAD relaxed them, and then, with every mass set to 25 u, melted the middle of the stack at 5000 K, held it at 3200 K for 4.5 ps, cooled it to 1400 K in 9 ps and then to 100 K, and relaxed it. r²SCAN at 500 eV (PAW, Γ point, dipole correction) then relaxed it for up to 12 steps, towards 0.12 eV/Å. Atoms tagged 0 stayed where the potentials put them, and those tagged 2 moved as one body. The undoped stacks' and crystalline oxides' values were calculated beforehand in the DFT code, with the same PAW files. A threshold shift is the vacuum step of a blank, which is the same stack with a layer of HfO₂, less this stack's.", "check_against_measurements": "This method missed its check: for six elements, differences between mean shifts were 0.32 V off, where 0.25 was allowed and predicting no change gives 0.44. That supports a large change's direction, and not its size. The other quantities are unchecked. No measured shift was compared for Nb. No measured shift was compared for W.", "limits": "There is no silicon channel, gate metal or fixed charge, and the layer was put at the interface by hand. The potentials have no explicit long-range electrostatics. PET-MAD's energies favour large dipoles more than r²SCAN's do, so it probably exaggerates differences between layers. The slab's free faces can set its gap. The melt's height is fixed by an assumed volume for each oxide, which the added thickness mostly repeats.", "note": "This is one small glass. Its step scatters from glass to glass by 0.6 to 1.2 V, depending on the layer, so only the mean of many is a prediction. A state's shares are as the DFT code divides it among the atoms, and another division would give other shares.", "zero_of_the_shifts": "The blank only adds HfO₂ to HfO₂, which should shift nothing, yet its vacuum step lies 0.26 ± 0.05 V from that of the stack with no layer, for an unknown cause. So the zero of these shifts is unsure by about that much, and those from the blank were mostly more negative than the measured ones. This layer's mean shift is negative from the blank and positive from the stack with no layer, so the calculation doesn't show which way it moves a threshold.", "threshold_shift_of_all_cells_V": {"mean": -0.154, "standard_error": 0.077, "cells": 127, "mean_from_the_stack_with_no_layer": 0.11}, "r2SCAN": {"vacuum_step_hafnia_less_silica_eV": -1.448, "slab_gap_eV": 2.538, "highest_filled_state_shares": {"O": 0.94, "Si": 0.0, "Hf": 0.04, "W": 0.01, "Nb": 0.0}, "lowest_empty_state_shares": {"O": 0.4, "Si": 0.0, "Hf": 0.06, "W": 0.55, "Nb": 0.0}, "threshold_shift_V": -0.102, "largest_force_left_eV_per_angstrom": 0.044, "dopants": {"Nb": {"effective_coordination_number": 4.36, "oxygen_bond_angstrom": 1.897, "share_of_its_oxygens_on_Si": 0.56, "share_of_its_oxygens_on_Hf": 0.11}, "W": {"effective_coordination_number": 4.38, "oxygen_bond_angstrom": 1.827, "share_of_its_oxygens_on_Si": 0.04, "share_of_its_oxygens_on_Hf": 0.67}}, "Si_O_Si_bridges": 43, "oxygens_on_one_Si": 10, "O_O_bonds": 0}, "structure_from_the_learned_potentials": {"cell_angstrom": [10.5, 10.5, 31.0], "elements": "O O Si O O O O O O O Si O O O Si Si O O Si Si O O Si Si O O Si O Si Si O Si Si Si Si Si O Si Si O Si O Si O O O O O Si O O O O O O Si O O O O O O O Si O O Si O O O O O Hf O O Hf O O O O O Hf Hf Hf O Hf O O O O Hf O O O Hf O O Hf Hf O O O O O O O Hf O O O Hf Hf Hf O O O O O O O O Hf O O O Hf Hf Hf O Hf O Hf O O Hf O O O O Hf Hf Hf O O O W O O W O O Nb O O O O W O O Nb O O W O W O O W O O O O O O O", "tags": "0101110100101101000010010111110001110000000001010000111101111101111110002112122122111122222122111122112112122111211221212211211212222112112212211111111111111111111111111111111", "positions_angstrom": [[8.918, 8.432, 8.601], [1.566, 8.279, 12.274], [9.775, 1.052, 7.367], [7.74, 10.035, 10.362], [9.738, 8.424, 11.083], [3.515, 9.984, 12.712], [4.837, 8.443, 8.199], [9.15, 4.35, 11.629], [6.283, 1.078, 8.814], [0.777, 1.049, 6.78], [6.026, 7.301, 11.311], [5.702, 6.305, 5.77], [0.921, 10.388, 10.833], [4.963, 6.724, 10.211], [7.134, 6.383, 6.642], [0.358, 9.278, 11.832], [3.78, 4.45, 5.515], [2.109, 9.531, 5.655], [1.842, 8.138, 6.496], [5.511, 2.351, 8.169], [6.1, 6.323, 12.582], [2.535, 3.349, 7.469], [4.111, 5.93, 6.166], [8.033, 3.739, 10.642], [6.579, 3.515, 7.946], [4.149, 9.603, 19.614], [0.524, 1.297, 10.171], [4.157, 4.797, 12.13], [7.775, 7.127, 15.143], [8.459, 8.605, 10.129], [4.159, 5.885, 7.79], [8.142, 3.76, 7.668], [2.794, 3.078, 9.038], [2.693, 8.74, 13.365], [2.754, 3.986, 11.922], [10.288, 3.499, 12.439], [8.94, 2.442, 7.067], [2.239, 0.499, 6.353], [9.228, 8.556, 7.01], [8.087, 7.658, 6.241], [5.133, 6.892, 8.633], [8.111, 5.044, 6.643], [3.501, 2.99, 6.204], [4.367, 2.756, 9.238], [4.866, 2.257, 6.694], [10.286, 9.915, 13.238], [2.849, 6.98, 5.847], [6.564, 4.336, 11.008], [3.508, 9.333, 8.528], [3.264, 0.193, 7.634], [6.653, 6.576, 8.185], [2.259, 8.384, 8.065], [7.456, 7.442, 10.6], [1.252, 4.298, 12.55], [6.573, 10.065, 16.151], [4.528, 9.964, 11.446], [0.204, 7.961, 6.553], [2.503, 4.072, 10.3], [7.775, 2.124, 10.754], [8.266, 5.76, 14.512], [5.509, 8.734, 11.774], [5.456, 7.636, 21.436], [8.663, 4.085, 9.179], [6.852, 0.873, 10.333], [3.654, 9.739, 10.084], [0.094, 2.248, 11.402], [5.784, 4.725, 12.391], [1.836, 1.831, 9.414], [9.54, 3.161, 13.83], [9.102, 10.183, 6.758], [2.8, 1.732, 5.422], [9.939, 0.973, 8.987], [10.357, 8.06, 25.151], [8.204, 10.171, 19.138], [6.614, 1.897, 20.62], [6.857, 2.813, 25.154], [3.668, 4.673, 14.837], [1.61, 4.106, 25.526], [3.357, 1.337, 23.764], [3.1, 2.177, 21.383], [10.355, 9.312, 23.568], [3.357, 2.811, 25.152], [1.392, 6.885, 19.818], [10.243, 4.404, 21.424], [3.982, 10.152, 16.91], [4.676, 1.201, 20.035], [8.607, 1.667, 25.578], [3.357, 6.588, 23.766], [6.858, 6.587, 23.766], [8.605, 9.356, 25.526], [8.607, 5.475, 24.053], [4.943, 5.494, 17.209], [10.358, 6.59, 23.762], [1.606, 1.665, 25.576], [3.716, 4.251, 17.98], [6.121, 7.121, 15.158], [5.472, 7.819, 18.09], [9.089, 8.548, 18.185], [3.357, 8.061, 25.153], [5.106, 1.665, 25.577], [10.274, 5.783, 20.125], [2.114, 7.979, 21.278], [10.356, 1.339, 23.765], [8.817, 2.928, 21.157], [4.415, 3.288, 19.642], [5.108, 6.915, 25.578], [6.791, 6.015, 17.95], [6.856, 9.311, 23.569], [10.356, 4.062, 23.571], [10.471, 6.762, 17.81], [7.316, 6.994, 21.129], [10.121, 9.409, 21.463], [6.858, 8.06, 25.153], [1.627, 5.19, 21.962], [3.525, 7.495, 16.306], [5.103, 4.106, 25.526], [8.603, 4.107, 25.528], [1.002, 3.166, 20.367], [6.857, 1.338, 23.766], [2.008, 4.966, 17.034], [8.609, 6.915, 25.578], [5.107, 0.225, 24.053], [4.565, 1.235, 14.822], [1.517, 0.105, 21.833], [3.357, 4.061, 23.568], [3.943, 8.821, 21.551], [7.981, 3.865, 14.993], [1.606, 0.226, 24.05], [8.794, 8.022, 21.799], [5.107, 5.476, 24.054], [5.106, 9.355, 25.526], [8.605, 0.226, 24.053], [6.856, 4.06, 23.57], [10.471, 8.567, 19.638], [6.904, 3.852, 21.37], [1.605, 9.356, 25.524], [1.867, 9.153, 14.699], [8.346, 5.307, 21.958], [3.357, 9.31, 23.569], [10.357, 2.811, 25.154], [3.33, 4.228, 21.299], [1.606, 5.476, 24.054], [1.606, 6.915, 25.578], [4.839, 0.142, 21.816], [6.324, 3.938, 13.695], [8.37, 1.301, 19.983], [8.568, 2.286, 18.613], [4.114, 2.805, 16.666], [5.702, 1.018, 16.401], [6.823, 5.16, 19.868], [8.731, 0.268, 21.831], [4.376, 6.46, 15.111], [5.646, 1.128, 18.256], [8.628, 8.289, 14.424], [2.874, 5.396, 19.629], [5.527, 0.734, 11.289], [0.485, 5.712, 16.461], [7.81, 7.417, 19.259], [10.363, 0.842, 20.029], [10.437, 8.875, 14.838], [9.92, 4.381, 16.2], [2.595, 1.072, 19.123], [1.564, 1.439, 20.494], [6.933, 2.193, 15.865], [3.459, 2.731, 14.768], [5.131, 4.836, 21.92], [3.632, 7.437, 13.675], [3.947, 8.696, 17.893], [8.048, 7.324, 16.769], [10.018, 9.444, 16.526], [3.201, 2.692, 12.881], [7.449, 4.641, 16.822], [2.353, 8.035, 18.432], [1.884, 2.333, 15.227], [0.483, 6.895, 15.082]]}, "structure_after_r2SCAN": {"cell_angstrom": [10.5, 10.5, 31.0], "elements": "O O Si O O O O O O O Si O O O Si Si O O Si Si O O Si Si O O Si O Si Si O Si Si Si Si Si O Si Si O Si O Si O O O O O Si O O O O O O Si O O O O O O O Si O O Si O O O O O Hf O O Hf O O O O O Hf Hf Hf O Hf O O O O Hf O O O Hf O O Hf Hf O O O O O O O Hf O O O Hf Hf Hf O O O O O O O O Hf O O O Hf Hf Hf O Hf O Hf O O Hf O O O O Hf Hf Hf O O O W O O W O O Nb O O O O W O O Nb O O W O W O O W O O O O O O O", "tags": "0101110100101101000010010111110001110000000001010000111101111101111110002112122122111122222122111122112112122111211221212211211212222112112212211111111111111111111111111111111", "positions_angstrom": [[8.918, 8.432, 8.601], [1.53, 8.258, 12.248], [9.775, 1.052, 7.367], [7.722, 10.03, 10.356], [9.717, 8.43, 11.074], [3.495, 9.959, 12.695], [4.837, 8.443, 8.199], [9.128, 4.33, 11.636], [6.283, 1.078, 8.814], [0.777, 1.049, 6.78], [6.009, 7.299, 11.302], [5.702, 6.305, 5.77], [0.94, 10.376, 10.801], [4.946, 6.723, 10.208], [7.134, 6.383, 6.642], [0.351, 9.282, 11.792], [3.78, 4.45, 5.515], [2.109, 9.531, 5.655], [1.842, 8.138, 6.496], [5.511, 2.351, 8.169], [6.066, 6.295, 12.558], [2.535, 3.349, 7.469], [4.111, 5.93, 6.166], [8.026, 3.729, 10.629], [6.579, 3.515, 7.946], [4.144, 9.58, 19.448], [0.544, 1.288, 10.146], [4.138, 4.782, 12.075], [7.803, 7.072, 15.006], [8.439, 8.602, 10.12], [4.159, 5.885, 7.79], [8.142, 3.76, 7.668], [2.794, 3.078, 9.038], [2.677, 8.703, 13.324], [2.727, 3.984, 11.877], [10.291, 3.478, 12.407], [8.94, 2.442, 7.067], [2.239, 0.499, 6.353], [9.228, 8.556, 7.01], [8.087, 7.658, 6.241], [5.133, 6.892, 8.633], [8.111, 5.044, 6.643], [3.501, 2.99, 6.204], [4.367, 2.756, 9.238], [4.866, 2.257, 6.694], [10.296, 9.952, 13.188], [2.849, 6.98, 5.847], [6.552, 4.34, 10.943], [3.508, 9.333, 8.528], [3.264, 0.193, 7.634], [6.653, 6.576, 8.185], [2.259, 8.384, 8.065], [7.443, 7.433, 10.598], [1.239, 4.303, 12.529], [6.592, 9.999, 15.983], [4.524, 9.958, 11.442], [0.204, 7.961, 6.553], [2.461, 4.091, 10.264], [7.764, 2.118, 10.767], [8.275, 5.7, 14.368], [5.509, 8.73, 11.78], [5.443, 7.618, 21.276], [8.663, 4.085, 9.179], [6.839, 0.87, 10.336], [3.654, 9.734, 10.083], [0.105, 2.25, 11.36], [5.762, 4.7, 12.321], [1.864, 1.813, 9.408], [9.568, 3.078, 13.788], [9.102, 10.183, 6.758], [2.8, 1.732, 5.422], [9.939, 0.973, 8.987], [10.37, 8.044, 24.975], [8.219, 10.104, 19.047], [6.61, 1.879, 20.453], [6.869, 2.796, 24.978], [3.671, 4.607, 14.742], [1.622, 4.089, 25.35], [3.369, 1.32, 23.588], [3.062, 2.154, 21.223], [10.368, 9.295, 23.392], [3.369, 2.794, 24.976], [1.409, 6.848, 19.68], [10.254, 4.372, 21.247], [3.989, 10.119, 16.738], [4.69, 1.161, 19.854], [8.62, 1.65, 25.402], [3.369, 6.571, 23.59], [6.87, 6.57, 23.59], [8.618, 9.339, 25.35], [8.62, 5.458, 23.877], [4.947, 5.456, 17.083], [10.37, 6.573, 23.586], [1.618, 1.648, 25.4], [3.708, 4.216, 17.821], [6.148, 7.077, 15.067], [5.499, 7.819, 17.919], [9.11, 8.499, 18.056], [3.37, 8.045, 24.977], [5.119, 1.648, 25.401], [10.27, 5.767, 19.981], [2.141, 7.939, 21.125], [10.369, 1.322, 23.589], [8.822, 2.902, 20.954], [4.409, 3.242, 19.475], [5.12, 6.898, 25.402], [6.8, 5.989, 17.804], [6.868, 9.294, 23.393], [10.368, 4.045, 23.395], [10.492, 6.725, 17.69], [7.314, 6.969, 20.982], [10.102, 9.397, 21.293], [6.871, 8.043, 24.977], [1.637, 5.157, 21.783], [3.551, 7.452, 16.163], [5.115, 4.089, 25.35], [8.616, 4.09, 25.352], [0.988, 3.142, 20.154], [6.87, 1.321, 23.59], [2.01, 4.927, 16.874], [8.622, 6.898, 25.402], [5.119, 0.208, 23.877], [4.6, 1.19, 14.665], [1.52, 0.087, 21.648], [3.369, 4.045, 23.392], [3.942, 8.815, 21.375], [7.986, 3.813, 14.893], [1.618, 0.209, 23.874], [8.793, 8.0, 21.639], [5.119, 5.459, 23.878], [5.119, 9.339, 25.35], [8.618, 0.21, 23.877], [6.869, 4.044, 23.394], [10.503, 8.538, 19.489], [6.915, 3.822, 21.206], [1.617, 9.339, 25.348], [1.871, 9.118, 14.664], [8.353, 5.278, 21.786], [3.37, 9.293, 23.393], [10.37, 2.794, 24.978], [3.346, 4.196, 21.126], [1.618, 5.459, 23.878], [1.618, 6.898, 25.402], [4.845, 0.137, 21.642], [6.295, 3.898, 13.618], [8.362, 1.269, 19.82], [8.55, 2.201, 18.413], [4.145, 2.742, 16.536], [5.726, 0.949, 16.24], [6.824, 5.13, 19.707], [8.724, 0.256, 21.689], [4.405, 6.405, 14.977], [5.671, 1.052, 18.098], [8.643, 8.244, 14.287], [2.887, 5.354, 19.464], [5.518, 0.732, 11.295], [0.484, 5.69, 16.325], [7.81, 7.39, 19.117], [10.348, 0.816, 19.861], [10.432, 8.858, 14.744], [9.9, 4.369, 16.094], [2.59, 1.051, 18.93], [1.56, 1.419, 20.303], [6.964, 2.126, 15.738], [3.472, 2.672, 14.66], [5.144, 4.811, 21.742], [3.614, 7.386, 13.57], [3.96, 8.663, 17.724], [8.102, 7.248, 16.627], [10.0, 9.434, 16.42], [3.179, 2.659, 12.775], [7.434, 4.588, 16.696], [2.385, 7.973, 18.289], [1.902, 2.252, 15.13], [0.473, 6.87, 14.95]]}, "run_times": ["melt and quench of 2 cells with the learned potential PET-MAD, 64 runs (175 atoms): 2,221 to 6,387 s each on 4 vCPUs (AMD EPYC, Intel Xeon).", "r²SCAN relaxation, 128 runs (175 atoms): 112 to 1,471 s each on 16 vCPUs (AMD EPYC, Intel Xeon).", "HSE06 single point, 4 runs (175 atoms): 628 to 1,194 s each on 16 vCPUs (AMD EPYC, Intel Xeon)."]}